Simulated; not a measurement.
{"formula": "Ba2SnGe3", "space_group": "Fmmm", "property": "electric field gradients and quadrupole couplings", "method": {"name": "r²SCAN", "program": "dft", "known_error": "In our tests on 74 crystals, 83 quadrupole couplings of various elements lay typically 10% from the measured ones, and within 25% four times in five, though small ones can be far off."}, "notes": ["The gradients are for atoms at rest. Vzz is the tensor's principal value of largest size. A coupling is the size of eQVzz/h, for the isotope's tabulated quadrupole moment Q (Stone, IAEA, INDC(NDS)-0833, 2021). A site's number counts its element's sites in the structure's order.", "Spin–orbit coupling is left out, which can move the gradients at and beside Sn. In our tests it moved some heavy elements' by next to nothing, and Bi's in Bi₂Se₃ by over half."], "caution": "Some of these results are doubtful; see the notes after them.", "values": {"sites": {"Ba1": {"Vzz_1e21_V_per_m2": -2.95, "asymmetry": 0.19, "Vzz_axis": "along a", "isotope": "137Ba", "quadrupole_coupling_size_MHz": 16.8, "highest_NQR_line_MHz": 8.48}, "Ba2": {"Vzz_1e21_V_per_m2": 2.02, "asymmetry": 0.03, "Vzz_axis": "along c", "isotope": "137Ba", "quadrupole_coupling_size_MHz": 11.5, "highest_NQR_line_MHz": 5.77}, "Sn": {"Vzz_1e21_V_per_m2": -18.3, "asymmetry": 0.43}, "Ge1": {"Vzz_1e21_V_per_m2": -5.44, "asymmetry": 0.84, "isotope": "73Ge", "quadrupole_coupling_size_MHz": 25.8, "highest_NQR_line_MHz": 4.04}, "Ge2": {"Vzz_1e21_V_per_m2": 6.86, "asymmetry": 0.55, "isotope": "73Ge", "quadrupole_coupling_size_MHz": 32.5, "highest_NQR_line_MHz": 5.28}}}, "structure": {"cell": {"a": 8.658, "b": 9.925, "c": 17.194}, "sites": [["Ba", "8f", 0.25, 0.25, 0.25], ["Ba", "8h", 0, 0.2478, 0], ["Sn", "8i", 0, 0, 0.1645], ["Ge", "8i", 0, 0, 0.3418], ["Ge", "16n", 0.2393, 0, 0.4254]], "relaxed_in": "r²SCAN", "starting_structure": "a calculated one from the Alexandria database"}, "ground_state": {"method": "r²SCAN", "program": "dft", "energy_above_hull_meV_per_atom": 103, "magnetic_order": "none"}, "notes_on_the_results": {"notes": ["At Ba2, a coarser mesh of k-points changes the gradient by 5%.", "At Sn, Ge1 and Ge2, a coarser mesh of k-points may change the gradient by up to a quarter, or by 0.04 × 10²¹ V/m² where it is small.", "Where the asymmetry is near 1, Vzz's sign and axis say little."]}, "run_times": {"this_property": ["r²SCAN single point with electric field gradients, 2 runs (12 atoms): 10 s (256 k-points) and 18 s (512 k-points) on 16 vCPUs (AMD EPYC)."]}}